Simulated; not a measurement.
{"molecule": "ZnCl2(OH2)", "what": "The cross section and rate for the ionisation of aquadichlorozinc by electrons, with its polarisability, in the gas", "formula": "H2Cl2OZn", "ligands": {"OH2": "aqua"}, "about": "Each species is calculated as one molecule in vacuum, in its lowest form found. Molecules are chosen to fill series, and some have never been made.", "series": ["The ions of MCl2(OH2), in the gas", "The ions of Zn(OH2)X2, in the gas", "The ions of ZnCl2L (L neutral), in the gas"], "method": {"structure": "The lowest form found of the neutral, a singlet, from starts that the learned potential OrbMol-v2 proposed. It was relaxed in ωB97X-D3(BJ), in PySCF.", "cross_section": "The binary-encounter-Bethe (BEB) model of Kim and Rudd (Phys. Rev. A 50, 3954), a formula with no fitted constant, on the binding and kinetic energies of Hartree–Fock orbitals from PySCF 2.15.1. Those are in def2-TZVP. The level with the largest share (95%) of the orbital that ωB97X-D3(BJ)'s ion lacks is moved to ωB97M-V's vertical ionisation energy, as is any that lies above that, and the others keep Hartree–Fock's energies, which are often too deep. The rates depend strongly on those levels, so they're rougher than the peak. It's the total over all the ions that a collision gives, but leaves out excitation followed by autoionisation. Orbitals of like energies are listed together. Atoms beyond Ne have that basis uncontracted, and SBKJC core potentials, after Huo and Kim (Chem. Phys. Lett. 319, 576). Ionisation from those cores is left out.", "on_G₀W₀'s_levels": "The same sum, on ωB97X-D3(BJ)'s orbitals in that basis, with their binding energies from PySCF's G₀W₀ (density-fitted, by analytic continuation), and with no level moved. Each estimates a band of the photoelectron spectrum, without spin–orbit coupling, though beyond about 20 eV a real band often breaks up into satellites. Levels that DFT puts deeper than 40 eV only keep DFT's energies, and are marked so. A level's make-up is Löwdin's, in the free atoms' orbitals.", "dipole_and_polarisability": "ωB97M-V without its VV10 term, in PySCF, with all electrons in x2c-TZVPPall and diffuse functions. The polarisability is the electronic part alone, from the dipole in small static fields."}, "checks_against_measurements": ["On 13 measured peak cross sections of main-group molecules (etchants, CO2 and halides of Si, Ga, Ge and Sn), BEB on Hartree–Fock's levels is off by a mean of 1.54 Å² (20.6%), and it misses the limits that were set beforehand (20% in values, 50% in their differences, and 85% of those with the right sign). Its mean signed error is -9.8%, and its largest is 3.71 Å². Its differences between related molecules are 38% off, and 10 of the 11 that are clearly not zero have the right sign. On those 13, BEB on G₀W₀'s levels is off by 22.7%, and misses the limits too. On 7 more (alcohols, oxides of nitrogen and C2H2), which are too few to judge, the two are off by 12.5% and 20.6%, or 16.1% and 19.5% with a rough value for SiMe4.", "The rates, and the cross sections away from the peak, aren't checked.", "On 240 measured photoelectron bands up to 20 eV, of 50 small closed-shell molecules with no metal (matched in order), G₀W₀ is off by a mean of 0.24 eV (1.6%) and at most 1.0 eV, which passes the limit of 3% that was set beforehand. On 58 measured first bands of closed shells, many with heavy atoms, G₀W₀ is off by a mean of 0.15 eV (1.3%) and at most 0.5 eV, which passes the limit of 3% that was set beforehand. Radicals' aren't checked.", "On 16 measured polarisabilities (of hydrides, halides, three metallocenes and OsO4), ωB97M-V is off by a mean of 0.31 Å³ (3.6%), which passes the limit of 6% that was set beforehand, as do its trends. It had no case like this one, so this counts as unchecked."], "vertical_ionisation_energy_eV": {"ωB97M-V": 11.03, "PBE0-D3(BJ)": 10.56, "r²SCAN-D4": 10.33, "B2GP-PLYP-D3(BJ)": 10.88, "CCSD(T)": 11.11}, "Hartree–Fock_orbitals_[binding_eV,kinetic_eV,electrons]": [[11.7, 28.3, 4, "moved to the ionisation energy"], [12.0, 26.8, 2], [12.1, 22.2, 2], [12.8, 25.3, 2], [13.4, 36.0, 2], [16.6, 62.5, 2], [18.7, 70.1, 2], [21.9, 92.3, 2], [22.7, 282.8, 8], [22.9, 284.0, 2], [28.3, 16.3, 2], [28.7, 25.2, 2], [39.2, 71.8, 2], [107.2, 151.0, 6], [159.4, 79.1, 2], [562.0, 794.4, 2]], "BEB_cross_section_Å²": {"12 eV": 0.218, "15 eV": 1.75, "20 eV": 4.24, "30 eV": 7.61, "50 eV": 10.5, "70 eV": 11.2, "100 eV": 11.0, "200 eV": 9.02, "500 eV": 5.58, "1000 eV": 3.5}, "its_peak": {"eV": 76, "Å²": 11.2}, "BEB_rate_coefficient_for_Maxwellian_electrons_m³_per_s": {"kT = 2 eV": {"value": 2.3e-16, "with_the_methods'_highest_and_lowest_ionisation_energies": [2.2e-16, 3e-16]}, "kT = 3 eV": {"value": 2.1e-15, "with_the_methods'_highest_and_lowest_ionisation_energies": [2.1e-15, 2.6e-15]}, "kT = 5 eV": {"value": 1.5e-14, "with_the_methods'_highest_and_lowest_ionisation_energies": [1.5e-14, 1.6e-14]}, "kT = 10 eV": {"value": 7.7e-14, "with_the_methods'_highest_and_lowest_ionisation_energies": [7.7e-14, 8.3e-14]}}, "on_G₀W₀'s_levels": {"G₀W₀_levels_[binding_eV,kinetic_eV,electrons,make-up]": [[11.2, 34.3, 4, "98% Cl 3p"], [11.4, 33.0, 2, "93% Cl 3p"], [11.6, 22.9, 2, "98% Cl 3p"], [12.3, 26.7, 2, "96% Cl 3p"], [12.8, 52.9, 2, "66% Cl 3p"], [14.9, 64.4, 2, "90% O 2p"], [16.8, 129.6, 2, "52% O 2p, 27% Zn 3d"], [17.9, 288.9, 8, "95% Zn 3d"], [18.6, 218.5, 2, "69% Zn 3d, 26% O 2p"], [21.1, 53.2, 2, "69% O 2p, 27% H 1s"], [24.0, 15.8, 2, "99% Cl 3s"], [24.4, 19.8, 2, "86% Cl 3s"], [34.6, 72.3, 2, "71% O 2s, 25% H 1s"], [91.3, 150.3, 6, "100% Zn 3p", "DFT's"], [138.6, 78.7, 2, "100% Zn 3s", "DFT's"], [525.4, 793.8, 2, "100% O 1s", "DFT's"]], "BEB_cross_section_Å²": {"12 eV": 0.262, "15 eV": 1.85, "20 eV": 4.41, "30 eV": 8.09, "50 eV": 11.2, "70 eV": 12.0, "100 eV": 11.9, "200 eV": 9.86, "500 eV": 6.18, "1000 eV": 3.89}, "its_peak": {"eV": 78, "Å²": 12.1}, "BEB_rate_coefficient_for_Maxwellian_electrons_m³_per_s": {"kT = 2 eV": 2.4e-16, "kT = 3 eV": 2.3e-15, "kT = 5 eV": 1.6e-14, "kT = 10 eV": 8.2e-14}, "agreement": "Its first level, at 11.16 eV, is 1% above ωB97M-V's vertical ionisation energy without its spin–orbit shift. Its peak is 8% above that on Hartree–Fock's levels, and its rate at kT = 3 eV is 6% above theirs."}, "in_ωB97M-V": {"dipole_moment_D": 4.71, "mean_polarisability_Å³": 9.0}, "atoms_in_ωB97X-D3(BJ)_Å": "Zn 0.000 0.000 0.000; Cl 0.196 -1.756 1.182; Cl 0.597 1.672 -1.169; O -2.121 0.070 -0.255; H -2.468 0.538 -1.022; H -2.614 -0.748 -0.132", "run_times": ["ωB97X-D3(BJ) relaxations of a neutral species, with its vibrations, and its single points in four functionals and with spin–orbit coupling, and its ions at that structure, its Hartree–Fock orbitals and its dipole in small fields, in PySCF (6 atoms): 276 s on 4 vCPUs (AMD EPYC).", "ωB97X-D3(BJ) single points of a neutral and its cation, with the neutral's Hartree–Fock orbitals and G0W0 levels, in PySCF (6 atoms): 32 s on 4 vCPUs (AMD EPYC)."]}